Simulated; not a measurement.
{"formula": "CoSi", "space_group": "P2_13", "property": "dilute substitutional solute", "of": {"solute": "P"}, "method": {"name": "r²SCAN supercell, relaxed in a fixed cell and corrected for its strain", "program": "dft", "known_error": "In pure non-magnetic metals, plain r²SCAN missed 22 measured heats of solution by 0.13 eV on average and up to 0.5, 32 changes of volume by 0.6 Å³ and up to 3.8, with transition metals' the worst, and 18 bindings with a vacancy by 0.07 eV and up to 0.2, and all three heats at saturation were 0.3 to 0.7 eV too high; no compound was checked."}, "notes": ["One atom of P took the place of one of Si or Co in a supercell of 72 atoms that repeats every 9.8 Å, and the atoms were relaxed in the fixed cell. Each of two unlike sites was calculated.", "No site between the atoms was calculated. Each relaxation kept its starting symmetry, so a lower form with less would have been missed. Zero-point motion and the entropy of vibrations are left out."], "caution": "The crystal's structure or ground state is in some doubt; see the notes after the results.", "structure": {"cell": {"a": 4.383}, "sites": [["Co", "4a", 0.1043, 0.1043, 0.1043], ["Si", "4a", 0.4064, 0.4064, 0.4064]], "relaxed_in": "r²SCAN", "starting_structure": "a measured one from the Crystallography Open Database"}, "values": {"replaces": "Si", "heat_of_solution_from_its_element_eV": -0.42, "chemical_potential_of_the_replaced_atom_for_that_heat_from_its_element_eV": -0.96, "heat_of_solution_at_saturation_eV": 0.69, "change_of_volume_Å3_per_solute_atom": -0.5}, "ground_state": {"method": "r²SCAN", "program": "dft", "energy_above_hull_meV_per_atom": 0, "magnetic_order": "none"}, "notes_on_the_results": {"notes": ["Its heat of solution on Si is −0.42 eV, counted from black P (space group Cmce; measured enthalpies start from red P or else from white P, which lies higher), so dissolving it gives off heat. That is for the growth of the host that favours the solute most, with a chemical potential, counted from the element at 0 K, of −0.96 eV for Si, in equilibrium with elemental Co. It would be 3.81 eV on Co, in the growth that favours each. At saturation the heat on Si is 0.69 eV, with chemical potentials, counted from the elements at 0 K, of −0.85 eV for P and −0.70 eV for Si, in equilibrium with solid Co₂SiP (structure by analogy). The higher that is, the less dissolves.", "Relaxing moves the nearest atoms: 7 Co by 0.04 Å inwards on average; 6 Si by 0.04 Å outwards on average. By the cell's stress and the host's bulk modulus, each atom of P would shrink the crystal by 0.5 Å³, or 5% of a mean atom's volume. No moment was put on the solute.", "The remaining notes are on the crystal's structure and ground state.", "Learned potentials relaxed some other structures of this formula and put them higher, and DFT didn't calculate them, so one may still be lower."]}, "run_times": {"this_property": ["Choice of a supercell: 2 s on 16 vCPUs (AMD EPYC).", "r²SCAN single point, 3 runs (8 atoms, 1,944 k-points): 4 s each on one H100 GPU, summing to 11 s.", "r²SCAN single point, 4 runs (72 atoms): from 2.2 min (3×3×3 k-mesh, spin-polarised) to 6.2 min (6×6×6 k-mesh) on 16 vCPUs (AMD EPYC), summing to 16 min.", "r²SCAN relaxation in a fixed cell, 4 runs (72 atoms, 3×3×3 k-mesh): from 93 s (4 steps) to 2.8 min (9 steps) on 16 vCPUs (AMD EPYC), summing to 7.5 min.", "Together these used 6.3 vCPU-hours and 11 s of an H100.", "Its runs, timed or not, include those on the perfect crystal, but not any shared ones behind its elements' energies and its competing phases."]}}